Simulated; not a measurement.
{"material": "amorphous SiO₂/largely crystalline HfO₂ with an oxide layer of 50% Al and 50% Y", "family": "dipole layers between amorphous silica and largely crystalline hafnia", "design": {"dopant": "Y", "codopant": "Al", "share": 50}, "added_cations_1e14_per_cm2": {"Al": 3.63, "Y": 3.63}, "method": "Learned potentials made this structure. NEP89 quenched the two films, and PET-MAD relaxed them, and then, with every mass set to 25 u, melted the middle of the stack at 5000 K, held it at 3200 K for 4.5 ps, cooled it to 1400 K in 9 ps and then to 100 K, and relaxed it. r²SCAN at 500 eV (PAW, Γ point, dipole correction) then relaxed it for up to 12 steps, towards 0.12 eV/Å. Atoms tagged 0 stayed where the potentials put them, and those tagged 2 moved as one body. The undoped stacks' and crystalline oxides' values were calculated beforehand in the DFT code, with the same PAW files. A threshold shift is the vacuum step of a blank, which is the same stack with a layer of HfO₂, less this stack's.", "check_against_measurements": "This method missed its check: for six elements, differences between mean shifts were 0.32 V off, where 0.25 was allowed and predicting no change gives 0.44. That supports a large change's direction, and not its size. The other quantities are unchecked. Measured with Al alone, in other stacks: +40 mV for each 10¹⁴/cm² (Suarez-Segovia et al., IEEE Electron Device Letters), and +0.12 V for 0.56 nm of its oxide (Zheng et al., IEEE Transactions on Electron Devices, 2022). Measured with Y alone, in other stacks: −0.14 V for 0.1 nm of its oxide, and −0.22 V for 0.7 nm (Zheng et al., IEEE Transactions on Electron Devices, 2022).", "limits": "There is no silicon channel, gate metal or fixed charge, and the layer was put at the interface by hand. The potentials have no explicit long-range electrostatics. PET-MAD's energies favour large dipoles more than r²SCAN's do, so it probably exaggerates differences between layers. The slab's free faces can set its gap. The melt's height is fixed by an assumed volume for each oxide, which the added thickness mostly repeats.", "note": "This is one small glass. Its step scatters from glass to glass by 0.6 to 1.2 V, depending on the layer, so only the mean of many is a prediction. A state's shares are as the DFT code divides it among the atoms, and another division would give other shares.", "zero_of_the_shifts": "The blank only adds HfO₂ to HfO₂, which should shift nothing, yet its vacuum step lies 0.26 ± 0.05 V from that of the stack with no layer, for an unknown cause. So the zero of these shifts is unsure by about that much, and those from the blank were mostly more negative than the measured ones. This layer's mean shift is negative from the blank and positive from the stack with no layer, so the calculation doesn't show which way it moves a threshold.", "threshold_shift_of_all_cells_V": {"mean": -0.181, "standard_error": 0.07, "cells": 128, "mean_from_the_stack_with_no_layer": 0.084}, "r2SCAN": {"vacuum_step_hafnia_less_silica_eV": -1.205, "slab_gap_eV": 4.105, "highest_filled_state_shares": {"Si": 0.01, "O": 0.95, "Hf": 0.01, "Y": 0.02, "Al": 0.0}, "lowest_empty_state_shares": {"Si": 0.0, "O": 0.39, "Hf": 0.61, "Y": 0.0, "Al": 0.0}, "threshold_shift_V": -0.708, "largest_force_left_eV_per_angstrom": 0.076, "dopants": {"Al": {"effective_coordination_number": 4.18, "oxygen_bond_angstrom": 1.779, "share_of_its_oxygens_on_Si": 0.53, "share_of_its_oxygens_on_Hf": 0.47}, "Y": {"effective_coordination_number": 5.11, "oxygen_bond_angstrom": 2.275, "share_of_its_oxygens_on_Si": 0.67, "share_of_its_oxygens_on_Hf": 0.48}}, "Si_O_Si_bridges": 38, "oxygens_on_one_Si": 20, "O_O_bonds": 0}, "structure_from_the_learned_potentials": {"cell_angstrom": [10.5, 10.5, 29.0], "elements": "Si Si O O O O Si Si O Si Si Si O O Si O O O O O Si Si Si O Si Si O O Si Si O Si O O O O O Si Si O O O O O O O O O O O Si O Si O O O Si O O O Si O O O O O O O O Si Si O O O O O O O O Hf Hf O Hf Hf O O Hf O O Hf Hf O O O Hf O O O O O O O Hf O O Hf Hf Hf Hf O O Hf Hf O O O Hf Hf O O O O O O Hf O O Hf Hf O O O O Hf O O Hf O O O Hf O Hf O Y Y Al O O Al O O Al O Y Y O O O O O Al O O", "tags": "01010001011101111101010101100000111011110001101110110101101000011001101012222211222222211221121212121111111222211221222111212212121221111122111111111111111111111111", "positions_angstrom": [[0.085, 1.847, 6.441], [1.056, 8.17, 9.447], [5.733, 1.923, 9.103], [1.724, 2.791, 11.49], [9.48, 2.924, 5.81], [9.494, 8.159, 6.381], [8.336, 3.964, 6.436], [1.81, 8.689, 12.209], [6.788, 7.422, 6.151], [2.969, 3.786, 11.391], [6.81, 1.468, 10.25], [3.709, 2.466, 14.287], [6.843, 3.628, 5.862], [5.182, 6.085, 11.667], [4.758, 7.597, 11.423], [2.496, 5.319, 11.48], [8.119, 9.596, 12.952], [8.027, 8.201, 10.78], [8.656, 5.58, 6.332], [8.64, 6.396, 13.13], [0.212, 9.227, 6.732], [0.135, 3.066, 11.64], [4.4, 2.756, 8.708], [10.103, 1.902, 12.558], [8.275, 7.118, 6.813], [8.731, 7.082, 9.897], [1.459, 9.105, 10.697], [4.267, 8.167, 5.369], [3.259, 9.254, 6.12], [3.869, 7.798, 8.488], [1.657, 8.867, 6.008], [5.261, 3.991, 6.123], [7.303, 2.045, 14.383], [8.457, 5.644, 10.593], [0.788, 7.527, 12.682], [4.216, 2.88, 5.498], [3.368, 8.092, 12.187], [6.994, 7.305, 16.37], [8.856, 5.226, 12.113], [3.777, 3.395, 10.052], [1.594, 2.156, 5.892], [10.28, 0.24, 6.245], [2.362, 7.375, 8.916], [4.724, 7.968, 9.852], [1.907, 9.948, 13.193], [8.092, 7.309, 8.433], [8.288, 1.68, 9.617], [3.866, 3.594, 12.811], [6.486, 2.22, 11.674], [3.715, 9.208, 7.69], [7.09, 2.903, 13.011], [5.769, 8.636, 12.233], [5.203, 6.975, 6.048], [8.329, 3.743, 12.406], [8.313, 3.641, 8.017], [7.8, 7.626, 17.796], [7.237, 9.274, 11.68], [0.012, 2.103, 8.042], [10.359, 7.157, 9.827], [4.516, 6.73, 7.488], [3.172, 1.799, 6.169], [5.078, 5.465, 5.423], [3.427, 1.845, 7.78], [10.49, 4.71, 12.232], [10.069, 3.404, 10.16], [3.462, 0.288, 5.612], [4.916, 3.97, 7.735], [4.442, 1.102, 13.798], [6.717, 10.411, 10.646], [9.313, 2.744, 8.91], [2.993, 6.355, 15.052], [0.502, 9.185, 8.35], [7.815, 9.608, 20.032], [4.355, 4.41, 21.818], [1.879, 2.654, 23.576], [4.688, 6.16, 23.63], [9.938, 2.652, 23.63], [1.879, 6.157, 23.576], [8.007, 6.132, 15.845], [4.319, 6.026, 18.083], [3.245, 9.656, 22.103], [7.128, 9.658, 23.574], [5.833, 7.906, 23.204], [0.581, 4.402, 23.205], [4.355, 0.908, 21.819], [1.828, 7.907, 21.617], [0.58, 7.903, 23.204], [2.935, 9.728, 19.975], [5.867, 2.724, 19.68], [0.584, 0.903, 23.205], [8.496, 9.655, 22.102], [2.706, 6.279, 19.73], [4.4, 6.172, 14.296], [9.608, 0.904, 21.818], [7.032, 0.409, 15.798], [7.078, 7.903, 21.617], [0.468, 10.06, 18.963], [1.879, 9.655, 23.576], [10.006, 1.963, 17.265], [7.129, 6.158, 23.577], [3.292, 4.165, 18.178], [5.075, 8.195, 18.708], [4.587, 2.525, 18.123], [2.91, 6.122, 16.626], [0.246, 4.73, 18.3], [1.587, 8.136, 19.509], [1.848, 4.285, 19.484], [3.244, 6.159, 22.103], [5.83, 0.906, 23.205], [4.687, 9.656, 23.629], [7.126, 2.655, 23.574], [4.117, 9.739, 17.858], [9.892, 0.065, 17.246], [9.938, 6.153, 23.627], [1.828, 4.406, 21.62], [5.283, 0.473, 18.884], [8.494, 2.653, 22.104], [8.495, 6.154, 22.102], [4.685, 2.659, 23.631], [2.45, 8.459, 17.708], [3.115, 2.595, 20.025], [0.929, 9.984, 16.003], [9.605, 4.402, 21.819], [5.652, 4.41, 17.78], [3.245, 2.658, 22.102], [7.078, 0.905, 21.618], [8.418, 2.637, 19.809], [5.83, 4.407, 23.206], [6.973, 4.428, 19.439], [7.075, 4.407, 21.62], [8.227, 6.126, 19.935], [1.828, 0.908, 21.618], [9.606, 7.905, 21.815], [6.849, 7.757, 19.591], [5.679, 6.001, 19.72], [9.024, 0.023, 15.342], [7.111, 0.947, 19.428], [3.015, 1.069, 17.852], [4.356, 7.908, 21.816], [9.938, 9.653, 23.629], [1.823, 0.997, 19.507], [10.424, 7.408, 16.189], [9.467, 6.238, 17.654], [5.54, 6.726, 16.605], [6.627, 3.948, 15.877], [0.553, 0.917, 14.215], [1.456, 8.325, 16.232], [2.145, 2.24, 14.505], [7.88, 0.1, 17.653], [9.693, 3.192, 18.51], [6.267, 4.19, 13.62], [2.68, 8.01, 14.979], [1.319, 5.835, 12.676], [5.036, 10.009, 16.075], [4.125, 9.534, 14.026], [9.029, 8.091, 14.32], [4.47, 3.221, 15.496], [1.852, 5.546, 14.269], [8.331, 4.328, 17.83], [7.146, 8.618, 15.43], [0.593, 2.623, 19.567], [4.902, 5.102, 13.066], [6.341, 1.985, 16.959], [10.444, 7.356, 18.94]]}, "structure_after_r2SCAN": {"cell_angstrom": [10.5, 10.5, 29.0], "elements": "Si Si O O O O Si Si O Si Si Si O O Si O O O O O Si Si Si O Si Si O O Si Si O Si O O O O O Si Si O O O O O O O O O O O Si O Si O O O Si O O O Si O O O O O O O O Si Si O O O O O O O O Hf Hf O Hf Hf O O Hf O O Hf Hf O O O Hf O O O O O O O Hf O O Hf Hf Hf Hf O O Hf Hf O O O Hf Hf O O O O O O Hf O O Hf Hf O O O O Hf O O Hf O O O Hf O Hf O Y Y Al O O Al O O Al O Y Y O O O O O Al O O", "tags": "01010001011101111101010101100000111011110001101110110101101000011001101012222211222222211221121212121111111222211221222111212212121221111122111111111111111111111111", "positions_angstrom": [[0.085, 1.847, 6.441], [1.069, 8.188, 9.451], [5.733, 1.923, 9.103], [1.753, 2.874, 11.476], [9.48, 2.924, 5.81], [9.494, 8.159, 6.381], [8.336, 3.964, 6.436], [1.872, 8.773, 12.186], [6.788, 7.422, 6.151], [3.0, 3.862, 11.37], [6.821, 1.502, 10.24], [3.784, 2.572, 14.242], [6.843, 3.628, 5.862], [5.223, 6.13, 11.609], [4.795, 7.643, 11.396], [2.534, 5.397, 11.457], [8.153, 9.685, 12.918], [8.059, 8.267, 10.748], [8.656, 5.58, 6.332], [8.719, 6.5, 13.066], [0.212, 9.227, 6.732], [0.163, 3.144, 11.61], [4.4, 2.756, 8.708], [10.14, 1.973, 12.524], [8.275, 7.118, 6.813], [8.743, 7.117, 9.891], [1.493, 9.152, 10.671], [4.267, 8.167, 5.369], [3.259, 9.254, 6.12], [3.869, 7.798, 8.488], [1.657, 8.867, 6.008], [5.261, 3.991, 6.123], [7.365, 2.123, 14.335], [8.447, 5.679, 10.573], [0.841, 7.623, 12.684], [4.216, 2.88, 5.498], [3.414, 8.151, 12.156], [7.11, 7.437, 16.285], [8.905, 5.301, 12.084], [3.794, 3.43, 10.038], [1.594, 2.156, 5.892], [10.28, 0.24, 6.245], [2.362, 7.375, 8.916], [4.743, 8.015, 9.828], [1.991, 10.053, 13.138], [8.092, 7.309, 8.433], [8.303, 1.678, 9.614], [3.921, 3.677, 12.775], [6.535, 2.316, 11.633], [3.715, 9.208, 7.69], [7.145, 2.983, 12.972], [5.815, 8.664, 12.216], [5.203, 6.975, 6.048], [8.404, 3.819, 12.414], [8.313, 3.641, 8.017], [7.91, 7.76, 17.709], [7.268, 9.322, 11.663], [0.012, 2.103, 8.042], [10.372, 7.18, 9.85], [4.516, 6.73, 7.488], [3.172, 1.799, 6.169], [5.078, 5.465, 5.423], [3.427, 1.845, 7.78], [10.538, 4.796, 12.182], [10.077, 3.446, 10.133], [3.462, 0.288, 5.612], [4.916, 3.97, 7.735], [4.501, 1.207, 13.73], [6.704, 10.458, 10.659], [9.313, 2.744, 8.91], [3.061, 6.47, 15.002], [0.502, 9.185, 8.35], [7.945, 9.767, 19.951], [4.473, 4.575, 21.734], [1.996, 2.82, 23.492], [4.805, 6.325, 23.545], [10.055, 2.817, 23.546], [1.996, 6.322, 23.492], [8.162, 6.309, 15.743], [4.45, 6.171, 18.007], [3.362, 9.822, 22.018], [7.245, 9.823, 23.49], [5.95, 8.071, 23.12], [0.699, 4.567, 23.121], [4.473, 1.073, 21.735], [1.945, 8.072, 21.533], [0.698, 8.068, 23.12], [3.062, 9.888, 19.89], [6.001, 2.878, 19.621], [0.701, 1.068, 23.121], [8.613, 9.82, 22.018], [2.829, 6.441, 19.652], [4.455, 6.263, 14.232], [9.725, 1.069, 21.734], [7.143, 0.509, 15.743], [7.195, 8.068, 21.533], [0.588, 10.226, 18.891], [1.996, 9.82, 23.492], [10.099, 2.105, 17.169], [7.247, 6.323, 23.493], [3.415, 4.31, 18.11], [5.209, 8.333, 18.604], [4.701, 2.667, 18.076], [3.016, 6.262, 16.578], [0.361, 4.889, 18.217], [1.704, 8.294, 19.429], [1.965, 4.45, 19.394], [3.362, 6.324, 22.019], [5.948, 1.071, 23.121], [4.804, 9.821, 23.545], [7.243, 2.82, 23.49], [4.236, 9.892, 17.8], [10.004, 0.207, 17.179], [10.056, 6.318, 23.543], [1.945, 4.571, 21.535], [5.409, 0.614, 18.832], [8.612, 2.818, 22.02], [8.612, 6.319, 22.018], [4.802, 2.824, 23.547], [2.573, 8.613, 17.633], [3.235, 2.749, 19.946], [1.066, 10.148, 15.96], [9.723, 4.567, 21.735], [5.767, 4.539, 17.716], [3.362, 2.823, 22.018], [7.195, 1.07, 21.534], [8.554, 2.801, 19.717], [5.947, 4.572, 23.122], [7.097, 4.583, 19.358], [7.193, 4.572, 21.536], [8.357, 6.29, 19.849], [1.945, 1.073, 21.534], [9.724, 8.07, 21.731], [6.978, 7.916, 19.508], [5.812, 6.157, 19.64], [9.142, 0.114, 15.278], [7.234, 1.11, 19.343], [3.141, 1.217, 17.778], [4.474, 8.073, 21.732], [10.055, 9.818, 23.545], [1.946, 1.158, 19.429], [10.546, 7.578, 16.107], [9.594, 6.392, 17.557], [5.677, 6.811, 16.51], [6.728, 4.058, 15.829], [0.647, 1.034, 14.166], [1.571, 8.489, 16.166], [2.22, 2.376, 14.454], [7.998, 0.216, 17.581], [9.816, 3.348, 18.405], [6.332, 4.277, 13.574], [2.772, 8.128, 14.912], [1.362, 5.924, 12.656], [5.126, 10.146, 16.013], [4.228, 9.639, 13.969], [9.133, 8.2, 14.252], [4.568, 3.316, 15.444], [1.9, 5.652, 14.252], [8.448, 4.483, 17.737], [7.23, 8.762, 15.364], [0.721, 2.78, 19.456], [4.961, 5.175, 13.026], [6.468, 2.11, 16.921], [10.568, 7.529, 18.83]]}, "run_times": ["melt and quench of 2 cells with the learned potential PET-MAD, 64 runs (164 atoms): 1,967 to 5,320 s each on 4 vCPUs (AMD EPYC, Intel Xeon).", "r²SCAN relaxation, 128 runs (164 atoms): 101 to 835 s each on 16 vCPUs (AMD EPYC, Intel Xeon).", "HSE06 single point, 4 runs (164 atoms): 487 to 615 s each on 16 vCPUs (AMD EPYC)."]}